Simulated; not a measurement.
{"formula": "K3Ag2ZnF9", "space_group": "C2/m", "property": "relaxed structure and formation energy", "method": {"name": "r²SCAN", "program": "dft", "known_error": "On oxides and halides in our tests, it missed measured formation enthalpies by 0.07 eV per atom and volumes by 1% on average. Its competing phases and elements may have used any of our builds. Put on one zero, their energies agreed within 0.13 meV per atom in nine of ten, but about one magnetic run in fifty ended in another state."}, "notes": ["A learned potential took the relaxation's first steps, and DFT finished it. No distortion of lower symmetry was looked for, except any that an order of spins or orbitals brings, so the crystal may be unstable against one.", "The hull is built from a list of measured and predicted phases of these elements, in the same method. Most of those were relaxed by a learned potential and then loosely by DFT, which in a few left the potential's cell as it was.", "In our tests the cohesive energies of 22 transition metals missed by 0.4 eV per atom on average, and a compound carries its elements' errors in proportion.", "A label such as K1 counts that element's sites, in the structure's order.", "The formation energy is relative to bcc K, fcc Ag, hcp Zn and F₂ molecules.", "Our list of phases has no other structure of this formula, so none was compared.", "Its gap is called direct or indirect in the zone of the magnetic cell, which is twice as large as the crystal's primitive cell and folds its bands.", "r²SCAN can choose the wrong magnetic order, or give one to a crystal that really has none."], "caution": "Some of these results are doubtful; see the notes after them.", "values": {"formation_energy_eV_per_atom": -2.292, "energy_above_hull_meV_per_atom": 16, "cohesive_energy_eV_per_atom": 3.47, "band_gap_eV": 0.06, "gap_is_direct": false, "least_direct_gap_eV": 0.15, "density_g_per_cm3": 4.17, "volume_Å3_per_atom": 15.12, "magnetic_order": "antiferromagnetic", "kind_of_order_is_decided_in_this_method": true, "net_moment_μB_per_formula_unit": 0.0, "dimensions_of_bonding": 3, "is_polar": false, "nearest_neighbours_Å": {"Zn–F": 1.99, "Ag–F": 2.12, "K–F": 2.85}, "neighbours": {"K1 and K2": "12 F at 2.85 to 3.17 Å [KF₁₂ cuboctahedron]", "Ag": "6 F at 2.12 to 2.22 Å [AgF₆ octahedron]", "Zn": "6 F (4 at 1.99 and 2 at 2.01 Å) [ZnF₆ octahedron]", "F1 and F2": "2 Ag at 2.12 to 2.17 Å (180° apart) and 4 K at 2.98 to 3.02 Å", "F3 and F4": "1 Zn at 1.99 to 2.01 Å, 1 Ag at 2.16 to 2.22 Å (Zn–F–Ag 173°) and 4 K at 2.85 to 3.17 Å"}, "shortest_distances_of_other_pairs_Å": {"K–Ag": 3.59, "K–Zn": 3.65}, "lowest_mixture_of_other_formulas": [{"formula": "KAgF3", "space_group": "Pnma", "share_of_atoms": 0.667, "formation_energy_eV_per_atom": -2.045, "structure_is_from": "the Materials Project"}, {"formula": "KZnF3", "space_group": "Pm-3m", "share_of_atoms": 0.333, "formation_energy_eV_per_atom": -2.836, "structure_is_from": "the Materials Project"}], "energy_above_that_mixture_meV_per_atom": 16}, "structure": {"cell": {"a": 10.316, "b": 5.994, "c": 7.338, "beta": 90.94}, "sites": [["K", "2a", 0, 0, 0], ["K", "4i", 0.3338, 0, 0.3352], ["Ag", "4i", 0.3349, 0, 0.8244], ["Zn", "2c", 0, 0, 0.5], ["F", "2b", 0, 0.5, 0], ["F", "4e", 0.25, 0.25, 0], ["F", "4i", 0.1687, 0, 0.6424], ["F", "8j", 0.0689, 0.2354, 0.3364]], "relaxed_in": "r²SCAN", "before_relaxation": {"source": "a calculated one from the Alexandria database", "space_group": "P-3m1", "cell": {"a": 6.088, "c": 7.477}, "sites": [["K", "1a", 0, 0, 0], ["K", "2d", "1/3", "2/3", 0.3363], ["Ag", "2d", "1/3", "2/3", 0.8254], ["Zn", "1b", 0, 0, 0.5], ["F", "3e", 0.5, 0, 0], ["F", "6i", 0.158, 0.842, 0.6564]]}}, "notes_on_the_results": {"notes": ["The crystal's relaxation began in space group P-3m1 with 15 atoms in the primitive cell, and didn't keep that symmetry.", "Through its 6 F, Ag shares corners with 3 Ag (Ag–F–Ag 180°) and 3 Zn. Through its 6 F, Zn shares corners with 6 Ag. That count leaves out K.", "Without a U, the gap in r²SCAN of a compound with moments on an open d shell can be several times too narrow."]}, "run_times": {"relaxation_and_ground_state": ["The learned potential PET-MAD, first guess at the structure, which DFT may not use (15 atoms): 8 s on 4 vCPUs (AMD EPYC).", "r²SCAN single point, 6 runs (15 atoms): from 13 s (48 k-points, spin-polarised) to 36 s (144 k-points, spin-polarised, light settings) on 4 vCPUs (Intel Xeon), summing to 2.5 min.", "r²SCAN single point, 15 runs (spin-polarised): from 6 s (30 atoms, 72 k-points, light settings) to 73 s (30 atoms, 288 k-points) on 16 vCPUs, summing to 6.3 min.", "r²SCAN relaxation, 2 runs (spin-polarised): 27 s (15 atoms, 240 k-points, 5 steps) and 93 s (30 atoms, 90 k-points, 8 steps) on 16 vCPUs (Intel Xeon).", "r²SCAN single point with band energies, 2 runs (30 atoms, 288 k-points, spin-polarised): 2.4 min (bands at 49 k-points) and 3.9 min (bands at 166 k-points) on 16 vCPUs (Intel Xeon).", "Together these used 4.1 vCPU-hours."]}}